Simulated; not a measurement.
{"material": "amorphous Sr₀.₇Al₀.₃O₀.₉₉N₀.₁₁ on Ge", "family": "amorphous insulators on silicon, germanium and other cubic channels", "design": {"channel": "Ge", "host": "Sr", "guest": "Al", "share": 0.3, "nitrogen": 0.1}, "what": "one periodic stack of amorphous Sr₀.₇Al₀.₃O₀.₉₉N₀.₁₁ and Ge(001), with two interfaces", "formula": "Al19Sr45Ge88N9O76", "method": "A stack is periodic, with two abrupt interfaces on Ge(001), and has no native oxide, interlayer, hydrogen or fixed charge. The insulator has just enough extra anions to take the electrons of the faces' cut bonds. The insulator was melted and quenched between the faces by the learned potential PET-MAD, with every mass set to 25 u, under restraints that keep the channel whole, its back bonds free of anions, the anions apart and the film unpolarised. Then r²SCAN relaxed it for up to about eight steps at one k-point, with the channel's inner planes held, and lined up the two sides by the potentials at their atoms. The insulator's edges are medians over 6 cells of the glass alone, which PET-MAD quenched and r²SCAN relaxed. They are from PBE0 with 1/ε∞ of exact exchange, in one snapshot of PET-MAD's zero-point and 300 K vibrations. The channel's edges are HSE06's at r²SCAN's lattice, with the valence edge raised as spin–orbit coupling raises r²SCAN's. The code is our DFT code, but for the channel's lattice and spin–orbit shift and the glass's ε∞, which are VASP's.", "check_against_measurements": {"summary": "This method failed its check, against internal photoemission from one group on 12 channels and photoemission from seven groups on silicon. Between channels, a change in the insulator's conduction edge over the channel's valence edge was 0.68 eV off (root mean square), where 0.5 was allowed and predicting no change gives 0.70. A change of insulator was 0.69 eV off for electrons, against 0.64, and 0.87 for holes, against 0.92. Without silica, both were about twice as far off as predicting no change. Against internal photoemission, the conduction edges of insulators other than silica lay 0.5 eV too low on silicon, on average, and 0.5 eV too high on germanium. Barriers for holes were 0.7 eV too high on average, and Al₂O₃'s and HfO₂'s on silicon 0.9 to 2.3 eV too high. Nine of the alloy channels weren't compared, SiGe among them. The channel's gap, which the barrier for electrons subtracts, is unchecked, as are the density, the permittivity and the bonds.", "properties": {}}, "caveats": ["The potential feels no long-range field, and it sets where the ions near the interface end up, and so the interface's dipole. Melting eight pairs again in r²SCAN moved their mean barriers by up to 0.7 eV, and the standard errors leave that out.", "A stack has a gap if r²SCAN gives it over 0.3 eV at its one k-point. The others are averaged in, and the mean is unsound if they are the majority.", "By our own rule, a cell is partly crystallised if its cations' strongest Bragg peak is over half a perfect crystal's. Glassy ones have 0.15 to 0.4 of it, and some lie between.", "The hybrid's gaps of these glasses can miss those of real films by about 2 eV either way. Silica's is 9.9 eV against a measured 8.9 (Afanas'ev and Stesmans, 2000)."], "this_stack": {"electron_barrier_ev": 1.862, "hole_barrier_ev": 1.555, "r2scan_gap_at_one_k_point_ev": 0.394}, "mean_of_all_stacks": {"electron_barrier_ev": 1.795, "hole_barrier_ev": 1.622, "percent_with_a_gap": 50.0}, "partly_crystallised": false, "strongest_bragg_peak_of_the_cations": 0.151, "mean_atom_of_the_channel_faces": {"bonds_to_insulator_anions": 1.938, "bonds_to_insulator_cations": 0.0, "bonds_along_the_face": 0.0, "share_with_under_four_bonds": 0.125}, "largest_force_left_ev_angstrom": 0.133, "quench_ps": 13.8, "structure_from_learned_potential": {"lattice_angstrom": [[11.361, 0.0, 0.0], [0.0, 11.361, 0.0], [0.0, 0.0, 35.548]], "sites_fractional": [["Ge", 0.0394, 0.0434, 0.4062], ["Ge", 0.2351, 0.244, 0.3965], ["Ge", 0.9899, 0.4938, 0.3951], ["Ge", 0.264, 0.7712, 0.3977], ["Ge", 0.4775, 0.9995, 0.3999], ["Ge", 0.7806, 0.2716, 0.4057], ["Ge", 0.532, 0.5243, 0.4005], ["Ge", 0.7476, 0.7465, 0.3956], ["Ge", 0.1248, 0.3767, 0.357], ["Ge", 0.3711, 0.1312, 0.3572], ["Ge", 0.1215, 0.8889, 0.3615], ["Ge", 0.381, 0.6262, 0.3607], ["Ge", 0.6363, 0.3725, 0.3618], ["Ge", 0.8859, 0.1324, 0.3639], ["Ge", 0.6273, 0.8893, 0.3615], ["Ge", 0.8762, 0.6281, 0.3558], ["Ge", 0.0, 0.2512, 0.3192], ["Ge", 0.2505, 0.0006, 0.319], ["Ge", 0.0048, 0.7565, 0.3201], ["Ge", 0.2537, 0.5033, 0.3202], ["Ge", 0.5039, 0.2542, 0.3205], ["Ge", 0.7574, 0.0085, 0.322], ["Ge", 0.5042, 0.7563, 0.3208], ["Ge", 0.7495, 0.5002, 0.3189], ["Ge", 0.125, 0.125, 0.2796], ["Ge", 0.375, 0.375, 0.2796], ["Ge", 0.125, 0.625, 0.2796], ["Ge", 0.375, 0.875, 0.2796], ["Ge", 0.625, 0.125, 0.2796], ["Ge", 0.875, 0.375, 0.2796], ["Ge", 0.625, 0.625, 0.2796], ["Ge", 0.875, 0.875, 0.2796], ["Ge", 0.0, 0.0, 0.2397], ["Ge", 0.25, 0.25, 0.2397], ["Ge", 0.0, 0.5, 0.2397], ["Ge", 0.25, 0.75, 0.2397], ["Ge", 0.5, 0.0, 0.2397], ["Ge", 0.75, 0.25, 0.2397], ["Ge", 0.5, 0.5, 0.2397], ["Ge", 0.75, 0.75, 0.2397], ["Ge", 0.125, 0.375, 0.1997], ["Ge", 0.375, 0.125, 0.1997], ["Ge", 0.125, 0.875, 0.1997], ["Ge", 0.375, 0.625, 0.1997], ["Ge", 0.625, 0.375, 0.1997], ["Ge", 0.875, 0.125, 0.1997], ["Ge", 0.625, 0.875, 0.1997], ["Ge", 0.875, 0.625, 0.1997], ["Ge", 0.0, 0.25, 0.1598], ["Ge", 0.25, 0.0, 0.1598], ["Ge", 0.0, 0.75, 0.1598], ["Ge", 0.25, 0.5, 0.1598], ["Ge", 0.5, 0.25, 0.1598], ["Ge", 0.75, 0.0, 0.1598], ["Ge", 0.5, 0.75, 0.1598], ["Ge", 0.75, 0.5, 0.1598], ["Ge", 0.125, 0.125, 0.1198], ["Ge", 0.375, 0.375, 0.1198], ["Ge", 0.125, 0.625, 0.1198], ["Ge", 0.375, 0.875, 0.1198], ["Ge", 0.625, 0.125, 0.1198], ["Ge", 0.875, 0.375, 0.1198], ["Ge", 0.625, 0.625, 0.1198], ["Ge", 0.875, 0.875, 0.1198], ["Ge", 0.0015, 0.997, 0.0794], ["Ge", 0.2469, 0.2549, 0.0762], ["Ge", 0.0048, 0.4969, 0.0773], ["Ge", 0.2572, 0.7446, 0.0795], ["Ge", 0.4956, 0.0034, 0.0796], ["Ge", 0.7467, 0.2552, 0.0815], ["Ge", 0.4969, 0.5057, 0.0779], ["Ge", 0.7521, 0.748, 0.0765], ["Ge", 0.1307, 0.383, 0.0313], ["Ge", 0.3753, 0.1289, 0.0367], ["Ge", 0.1294, 0.8687, 0.0405], ["Ge", 0.3599, 0.6113, 0.0344], ["Ge", 0.6305, 0.3814, 0.0399], ["Ge", 0.8727, 0.1306, 0.0443], ["Ge", 0.6168, 0.8779, 0.0399], ["Ge", 0.8877, 0.6235, 0.035], ["Ge", 0.9747, 0.256, 0.9992], ["Ge", 0.2607, 0.9832, 0.9986], ["Ge", 0.0504, 0.7192, 0.9957], ["Ge", 0.172, 0.5386, 0.9764], ["Ge", 0.5222, 0.2445, 0.9987], ["Ge", 0.729, 0.0298, 0.0057], ["Ge", 0.4754, 0.7682, 0.9989], ["Ge", 0.7763, 0.4758, 0.996], ["O", 0.7038, 0.6565, 0.8721], ["O", 0.1714, 0.3662, 0.729], ["Sr", 0.3836, 0.1722, 0.7825], ["O", 0.7947, 0.9633, 0.9671], ["Sr", 0.6075, 0.3493, 0.7228], ["O", 0.0506, 0.4239, 0.5837], ["N", 0.7202, 0.2168, 0.4475], ["O", 0.8472, 0.4348, 0.8775], ["O", 0.5789, 0.2624, 0.5148], ["O", 0.7597, 0.4167, 0.5067], ["O", 0.6232, 0.904, 0.8534], ["O", 0.8776, 0.3983, 0.4163], ["Al", 0.2732, 0.4296, 0.7606], ["O", 0.4522, 0.8553, 0.5108], ["O", 0.431, 0.4076, 0.7558], ["O", 0.0415, 0.5608, 0.8586], ["N", 0.2422, 0.9334, 0.8658], ["O", 0.6397, 0.6395, 0.4151], ["Sr", 0.4847, 0.0966, 0.6679], ["N", 0.768, 0.4981, 0.8111], ["Sr", 0.0141, 0.201, 0.7545], ["Sr", 0.1323, 0.5872, 0.5474], ["O", 0.6406, 0.9582, 0.5535], ["Sr", 0.0599, 0.2151, 0.4996], ["O", 0.1829, 0.2749, 0.8783], ["O", 0.0805, 0.8171, 0.6921], ["Al", 0.6183, 0.0649, 0.8548], ["Al", 0.8509, 0.4843, 0.7665], ["O", 0.4705, 0.7473, 0.6733], ["Sr", 0.5202, 0.5366, 0.9356], ["Sr", 0.8354, 0.3716, 0.6708], ["Sr", 0.2114, 0.0046, 0.5824], ["O", 0.8369, 0.1636, 0.5156], ["N", 0.799, 0.7961, 0.8059], ["Sr", 0.0147, 0.7713, 0.4667], ["O", 0.8179, 0.6936, 0.5844], ["O", 0.3304, 0.6371, 0.8522], ["Al", 0.3724, 0.7569, 0.5455], ["O", 0.2537, 0.3691, 0.8074], ["Al", 0.5863, 0.8196, 0.5393], ["Sr", 0.2523, 0.7977, 0.9228], ["Sr", 0.2648, 0.984, 0.466], ["Sr", 0.3102, 0.9327, 0.7245], ["Al", 0.7623, 0.6351, 0.7005], ["Sr", 0.9057, 0.6318, 0.9133], ["O", 0.0369, 0.3333, 0.6485], ["O", 0.4733, 0.0565, 0.4464], ["Al", 0.8334, 0.7405, 0.5376], ["O", 0.5326, 0.7436, 0.9533], ["O", 0.6461, 0.5324, 0.6899], ["N", 0.0472, 0.7646, 0.9484], ["Sr", 0.773, 0.2408, 0.8098], ["Al", 0.1361, 0.4421, 0.6273], ["N", 0.1507, 0.1425, 0.4252], ["Sr", 0.9816, 0.9675, 0.9379], ["Sr", 0.205, 0.2251, 0.6794], ["O", 0.7268, 0.5299, 0.9532], ["Sr", 0.657, 0.2591, 0.9156], ["Al", 0.1491, 0.2736, 0.8304], ["Sr", 0.2902, 0.756, 0.6364], ["O", 0.2067, 0.009, 0.9533], ["O", 0.631, 0.4664, 0.587], ["O", 0.1721, 0.4024, 0.5107], ["Sr", 0.9899, 0.3142, 0.9093], ["Sr", 0.6217, 0.6487, 0.6233], ["O", 0.2608, 0.1061, 0.5193], ["O", 0.3165, 0.3375, 0.4253], ["O", 0.2258, 0.9728, 0.6508], ["O", 0.004, 0.9794, 0.4505], ["O", 0.5281, 0.0929, 0.8936], ["Al", 0.9971, 0.2819, 0.6017], ["O", 0.4437, 0.0641, 0.5914], ["Sr", 0.6314, 0.2657, 0.6019], ["Sr", 0.7983, 0.0246, 0.6737], ["O", 0.5356, 0.9434, 0.7164], ["Sr", 0.0879, 0.5644, 0.7125], ["Sr", 0.5035, 0.273, 0.4488], ["Al", 0.0789, 0.958, 0.6688], ["Al", 0.2062, 0.9755, 0.8174], ["Al", 0.7178, 0.5042, 0.8609], ["O", 0.4888, 0.5024, 0.4486], ["N", 0.7444, 0.7909, 0.6893], ["O", 0.234, 0.7437, 0.4464], ["Al", 0.5436, 0.9405, 0.5971], ["O", 0.8436, 0.2732, 0.602], ["O", 0.0035, 0.1733, 0.959], ["O", 0.2631, 0.5868, 0.7554], ["O", 0.6553, 0.2317, 0.6693], ["O", 0.9692, 0.9563, 0.632], ["O", 0.2335, 0.7893, 0.5642], ["O", 0.1641, 0.1328, 0.8081], ["Al", 0.7463, 0.7972, 0.8545], ["O", 0.0381, 0.0714, 0.7004], ["O", 0.1435, 0.5913, 0.6379], ["O", 0.996, 0.3159, 0.8254], ["O", 0.8602, 0.3498, 0.9782], ["N", 0.4927, 0.7834, 0.5806], ["O", 0.8283, 0.3511, 0.7421], ["O", 0.3865, 0.8707, 0.4113], ["Al", 0.7325, 0.266, 0.4985], ["Sr", 0.4717, 0.623, 0.7298], ["O", 0.3519, 0.1362, 0.7181], ["Sr", 0.4631, 0.5059, 0.8215], ["O", 0.4919, 0.3198, 0.9569], ["O", 0.9335, 0.6374, 0.5164], ["O", 0.8908, 0.5724, 0.6795], ["Sr", 0.2568, 0.2917, 0.5604], ["Sr", 0.4738, 0.7229, 0.4609], ["O", 0.9929, 0.5203, 0.7822], ["Sr", 0.8164, 0.5577, 0.4638], ["Sr", 0.1473, 0.6736, 0.8118], ["Sr", 0.6402, 0.9114, 0.9259], ["O", 0.077, 0.4778, 0.9413], ["O", 0.3691, 0.6245, 0.5184], ["O", 0.844, 0.8554, 0.8884], ["Sr", 0.4782, 0.0758, 0.5238], ["O", 0.8509, 0.0609, 0.7736], ["Sr", 0.7984, 0.9935, 0.4733], ["O", 0.2645, 0.3586, 0.6234], ["Sr", 0.9399, 0.7389, 0.6405], ["O", 0.0925, 0.8889, 0.7954], ["O", 0.0688, 0.1743, 0.5748], ["O", 0.3386, 0.9567, 0.7898], ["Sr", 0.2213, 0.4891, 0.8874], ["O", 0.3675, 0.8748, 0.9823], ["O", 0.5839, 0.1214, 0.8093], ["O", 0.7594, 0.1262, 0.8659], ["N", 0.6228, 0.9506, 0.6398], ["Sr", 0.2475, 0.5061, 0.4602], ["Sr", 0.8625, 0.031, 0.5718], ["O", 0.2947, 0.5766, 0.9469], ["O", 0.7906, 0.616, 0.7482], ["O", 0.8172, 0.7868, 0.4376], ["Al", 0.5927, 0.8503, 0.6806], ["Al", 0.9457, 0.4701, 0.8326], ["Sr", 0.6514, 0.943, 0.7744], ["Sr", 0.4242, 0.8227, 0.8365], ["Sr", 0.839, 0.4797, 0.5664], ["Al", 0.7246, 0.6584, 0.7927], ["O", 0.8878, 0.8783, 0.5237], ["O", 0.6816, 0.7205, 0.5162], ["O", 0.036, 0.5686, 0.4357], ["O", 0.5869, 0.4334, 0.8745], ["Sr", 0.9403, 0.8623, 0.7489], ["O", 0.6293, 0.1331, 0.9809], ["Sr", 0.3093, 0.1116, 0.9019], ["Sr", 0.9258, 0.9745, 0.8348], ["Sr", 0.5576, 0.4928, 0.5265], ["O", 0.5679, 0.6738, 0.7887]]}, "structure_after_r2scan": {"lattice_angstrom": [[11.361, 0.0, 0.0], [0.0, 11.361, 0.0], [0.0, 0.0, 35.548]], "sites_fractional": [["Ge", 0.0345, 0.0338, 0.406], ["Ge", 0.232, 0.234, 0.3973], ["Ge", 0.9842, 0.485, 0.3956], ["Ge", 0.2618, 0.7627, 0.3969], ["Ge", 0.4755, 0.9878, 0.3998], ["Ge", 0.7783, 0.2619, 0.4058], ["Ge", 0.5313, 0.5162, 0.4005], ["Ge", 0.7435, 0.7373, 0.3965], ["Ge", 0.1238, 0.3709, 0.358], ["Ge", 0.37, 0.1244, 0.3577], ["Ge", 0.1197, 0.882, 0.3616], ["Ge", 0.3799, 0.6197, 0.3608], ["Ge", 0.6351, 0.3661, 0.362], ["Ge", 0.8837, 0.1272, 0.3637], ["Ge", 0.6276, 0.8826, 0.3619], ["Ge", 0.8738, 0.6223, 0.3563], ["Ge", 0.9981, 0.248, 0.3191], ["Ge", 0.2479, 0.9968, 0.3188], ["Ge", 0.0013, 0.7523, 0.3197], ["Ge", 0.2505, 0.499, 0.32], ["Ge", 0.5011, 0.2507, 0.3202], ["Ge", 0.7552, 0.0049, 0.3215], ["Ge", 0.5018, 0.7528, 0.3208], ["Ge", 0.7467, 0.4965, 0.3188], ["Ge", 0.125, 0.125, 0.2796], ["Ge", 0.375, 0.375, 0.2796], ["Ge", 0.125, 0.625, 0.2796], ["Ge", 0.375, 0.875, 0.2796], ["Ge", 0.625, 0.125, 0.2796], ["Ge", 0.875, 0.375, 0.2796], ["Ge", 0.625, 0.625, 0.2796], ["Ge", 0.875, 0.875, 0.2796], ["Ge", 0.0, 0.0, 0.2397], ["Ge", 0.25, 0.25, 0.2397], ["Ge", 0.0, 0.5, 0.2397], ["Ge", 0.25, 0.75, 0.2397], ["Ge", 0.5, 0.0, 0.2397], ["Ge", 0.75, 0.25, 0.2397], ["Ge", 0.5, 0.5, 0.2397], ["Ge", 0.75, 0.75, 0.2397], ["Ge", 0.125, 0.375, 0.1997], ["Ge", 0.375, 0.125, 0.1997], ["Ge", 0.125, 0.875, 0.1997], ["Ge", 0.375, 0.625, 0.1997], ["Ge", 0.625, 0.375, 0.1997], ["Ge", 0.875, 0.125, 0.1997], ["Ge", 0.625, 0.875, 0.1997], ["Ge", 0.875, 0.625, 0.1997], ["Ge", 0.0, 0.25, 0.1598], ["Ge", 0.25, 0.0, 0.1598], ["Ge", 0.0, 0.75, 0.1598], ["Ge", 0.25, 0.5, 0.1598], ["Ge", 0.5, 0.25, 0.1598], ["Ge", 0.75, 0.0, 0.1598], ["Ge", 0.5, 0.75, 0.1598], ["Ge", 0.75, 0.5, 0.1598], ["Ge", 0.125, 0.125, 0.1198], ["Ge", 0.375, 0.375, 0.1198], ["Ge", 0.125, 0.625, 0.1198], ["Ge", 0.375, 0.875, 0.1198], ["Ge", 0.625, 0.125, 0.1198], ["Ge", 0.875, 0.375, 0.1198], ["Ge", 0.625, 0.625, 0.1198], ["Ge", 0.875, 0.875, 0.1198], ["Ge", 0.9988, 0.0007, 0.0815], ["Ge", 0.2504, 0.2515, 0.0766], ["Ge", 0.0055, 0.496, 0.0784], ["Ge", 0.2533, 0.7475, 0.0799], ["Ge", 0.4958, 0.0017, 0.0794], ["Ge", 0.745, 0.2561, 0.0824], ["Ge", 0.4923, 0.5057, 0.0778], ["Ge", 0.7501, 0.7485, 0.0782], ["Ge", 0.1198, 0.3687, 0.0331], ["Ge", 0.3761, 0.1264, 0.0356], ["Ge", 0.1263, 0.8785, 0.0428], ["Ge", 0.3525, 0.6146, 0.0342], ["Ge", 0.6265, 0.3795, 0.0409], ["Ge", 0.8675, 0.1266, 0.0461], ["Ge", 0.6161, 0.8726, 0.0398], ["Ge", 0.879, 0.6182, 0.0384], ["Ge", 0.9658, 0.247, 0.0003], ["Ge", 0.2589, 0.9795, 0.9988], ["Ge", 0.0229, 0.7385, 0.0028], ["Ge", 0.1985, 0.5009, 0.9777], ["Ge", 0.5273, 0.2398, 0.9992], ["Ge", 0.731, 0.0222, 0.0066], ["Ge", 0.4722, 0.7627, 0.9996], ["Ge", 0.7737, 0.4729, 0.9986], ["O", 0.7002, 0.6298, 0.8752], ["O", 0.1726, 0.3327, 0.7314], ["Sr", 0.3864, 0.1469, 0.7828], ["O", 0.8001, 0.9548, 0.9687], ["Sr", 0.599, 0.3159, 0.7197], ["O", 0.0644, 0.4024, 0.5857], ["N", 0.7237, 0.202, 0.448], ["O", 0.8474, 0.4127, 0.8809], ["O", 0.5769, 0.2442, 0.5156], ["O", 0.7587, 0.3995, 0.5073], ["O", 0.6258, 0.8776, 0.8563], ["O", 0.872, 0.3903, 0.4166], ["Al", 0.2738, 0.4004, 0.7621], ["O", 0.4526, 0.8286, 0.5115], ["O", 0.4316, 0.3779, 0.7575], ["O", 0.0445, 0.5317, 0.8601], ["N", 0.2487, 0.9041, 0.8671], ["O", 0.6349, 0.6323, 0.416], ["Sr", 0.4868, 0.0774, 0.6623], ["N", 0.7754, 0.4739, 0.8132], ["Sr", 0.0135, 0.1807, 0.7562], ["Sr", 0.1353, 0.5662, 0.5469], ["O", 0.6408, 0.9322, 0.5521], ["Sr", 0.0531, 0.1957, 0.4993], ["O", 0.186, 0.2501, 0.8801], ["O", 0.0827, 0.791, 0.6904], ["Al", 0.6205, 0.0379, 0.8569], ["Al", 0.8498, 0.4564, 0.7669], ["O", 0.4574, 0.748, 0.6808], ["Sr", 0.532, 0.5285, 0.9319], ["Sr", 0.8393, 0.3435, 0.6703], ["Sr", 0.218, 0.9833, 0.5826], ["O", 0.8315, 0.1465, 0.5177], ["N", 0.8012, 0.7685, 0.8083], ["Sr", 0.0121, 0.7582, 0.4667], ["O", 0.8218, 0.6735, 0.5849], ["O", 0.3368, 0.6104, 0.8537], ["Al", 0.3731, 0.7321, 0.5472], ["O", 0.255, 0.3436, 0.8096], ["Al", 0.5883, 0.7926, 0.5381], ["Sr", 0.2606, 0.7776, 0.9236], ["Sr", 0.258, 0.9763, 0.4631], ["Sr", 0.3401, 0.9102, 0.7222], ["Al", 0.7585, 0.6039, 0.7008], ["Sr", 0.9096, 0.6105, 0.9149], ["O", 0.0446, 0.3046, 0.6495], ["O", 0.4751, 0.0421, 0.4466], ["Al", 0.8373, 0.7208, 0.5382], ["O", 0.5211, 0.734, 0.9536], ["O", 0.6394, 0.5044, 0.6904], ["N", 0.055, 0.7403, 0.9554], ["Sr", 0.773, 0.2145, 0.8114], ["Al", 0.1501, 0.4108, 0.6294], ["N", 0.1432, 0.1346, 0.4255], ["Sr", 0.9846, 0.9548, 0.9381], ["Sr", 0.2079, 0.1911, 0.6808], ["O", 0.7312, 0.5362, 0.9566], ["Sr", 0.6589, 0.236, 0.9154], ["Al", 0.1512, 0.2468, 0.832], ["Sr", 0.279, 0.735, 0.6402], ["O", 0.2015, 0.9987, 0.9538], ["O", 0.6403, 0.4467, 0.5866], ["O", 0.1643, 0.3802, 0.5101], ["Sr", 0.9972, 0.2996, 0.9095], ["Sr", 0.627, 0.6271, 0.623], ["O", 0.2615, 0.0846, 0.519], ["O", 0.3147, 0.3191, 0.4284], ["O", 0.224, 0.9602, 0.6529], ["O", 0.0007, 0.9685, 0.4506], ["O", 0.5326, 0.0683, 0.8963], ["Al", 0.004, 0.2609, 0.6019], ["O", 0.4401, 0.0295, 0.5899], ["Sr", 0.642, 0.2449, 0.5973], ["Sr", 0.7889, 0.0106, 0.6742], ["O", 0.5661, 0.9414, 0.7158], ["Sr", 0.0901, 0.5357, 0.7121], ["Sr", 0.506, 0.2588, 0.4481], ["Al", 0.0778, 0.9362, 0.6699], ["Al", 0.2103, 0.9475, 0.8183], ["Al", 0.7209, 0.4793, 0.8619], ["O", 0.4895, 0.4868, 0.4482], ["N", 0.7395, 0.7565, 0.6877], ["O", 0.2298, 0.7317, 0.4452], ["Al", 0.5457, 0.9111, 0.5957], ["O", 0.8509, 0.2594, 0.602], ["O", 0.9924, 0.1626, 0.9603], ["O", 0.2631, 0.5568, 0.7572], ["O", 0.6627, 0.2042, 0.6656], ["O", 0.9653, 0.9385, 0.6343], ["O", 0.2371, 0.7652, 0.5682], ["O", 0.1693, 0.1056, 0.8107], ["Al", 0.7465, 0.7688, 0.8566], ["O", 0.0346, 0.0385, 0.7052], ["O", 0.1613, 0.5551, 0.6446], ["O", 0.9975, 0.2899, 0.8282], ["O", 0.8582, 0.3488, 0.9811], ["N", 0.4988, 0.7529, 0.5802], ["O", 0.8238, 0.3223, 0.7433], ["O", 0.382, 0.8621, 0.4117], ["Al", 0.7307, 0.2495, 0.4989], ["Sr", 0.4719, 0.5946, 0.7297], ["O", 0.3695, 0.1172, 0.7171], ["Sr", 0.4673, 0.4772, 0.8211], ["O", 0.5009, 0.3143, 0.9573], ["O", 0.9372, 0.6186, 0.5169], ["O", 0.889, 0.5437, 0.6804], ["Sr", 0.2567, 0.2692, 0.5587], ["Sr", 0.4563, 0.7041, 0.46], ["O", 0.9931, 0.4905, 0.7827], ["Sr", 0.8104, 0.5462, 0.4649], ["Sr", 0.1483, 0.6454, 0.8117], ["Sr", 0.6475, 0.8893, 0.9275], ["O", 0.0883, 0.4627, 0.9452], ["O", 0.3597, 0.6015, 0.5192], ["O", 0.8454, 0.8248, 0.8915], ["Sr", 0.4788, 0.0512, 0.5224], ["O", 0.8547, 0.037, 0.7773], ["Sr", 0.7957, 0.9785, 0.4741], ["O", 0.2734, 0.3201, 0.6241], ["Sr", 0.9262, 0.7224, 0.6433], ["O", 0.0936, 0.861, 0.7985], ["O", 0.0697, 0.152, 0.5742], ["O", 0.3397, 0.9284, 0.7891], ["Sr", 0.2287, 0.4637, 0.8867], ["O", 0.3631, 0.8686, 0.9843], ["O", 0.5844, 0.095, 0.812], ["O", 0.7622, 0.0976, 0.868], ["N", 0.6244, 0.9246, 0.6384], ["Sr", 0.2388, 0.4863, 0.4599], ["Sr", 0.8671, 0.009, 0.5725], ["O", 0.3095, 0.5488, 0.947], ["O", 0.7856, 0.5858, 0.7489], ["O", 0.8129, 0.7755, 0.4388], ["Al", 0.5968, 0.8324, 0.6811], ["Al", 0.9466, 0.4452, 0.8328], ["Sr", 0.6627, 0.9225, 0.7757], ["Sr", 0.4303, 0.7935, 0.8354], ["Sr", 0.8461, 0.4608, 0.566], ["Al", 0.7267, 0.6333, 0.7932], ["O", 0.8906, 0.8591, 0.5239], ["O", 0.6873, 0.6937, 0.5168], ["O", 0.0315, 0.5559, 0.4367], ["O", 0.5907, 0.4055, 0.8745], ["Sr", 0.9557, 0.8514, 0.7479], ["O", 0.6347, 0.1285, 0.983], ["Sr", 0.3137, 0.0861, 0.9009], ["Sr", 0.9269, 0.9432, 0.8358], ["Sr", 0.5591, 0.4771, 0.5271], ["O", 0.5691, 0.6453, 0.7898]]}, "definitions": "The barrier for holes is the channel's valence edge less the insulator's, and that for electrons is the insulator's conduction edge less the channel's. By our own rule, the glass's valence edge passes over one filled level for every 20 anions, which in oxides usually puts it 0.2 to 0.7 eV under the highest, and with nitrogen can put it further. Its conduction edge passes over up to as many empty levels that are spread over fewer than ten atoms.", "run_times": ["r²SCAN and HSE06 on the channel's crystal in our DFT code (8 atoms): 44 s on 16 vCPUs (Intel Xeon).", "melt, quench and vibrations of the glass with PET-MAD, 6 runs (111 atoms): 1,860 to 1,926 s each on 4 vCPUs (AMD EPYC).", "r²SCAN relaxation of the glass in our DFT code, 6 runs (111 atoms): 168 to 1,199 s each on 16 vCPUs (Intel Xeon).", "levels of the glass in our DFT code, once with HSE06 and twice with dielectric-dependent PBE0, 6 runs (111 atoms): 402 to 811 s each on 16 vCPUs (Intel Xeon).", "melt and quench of the insulator on the channel with PET-MAD, 10 runs (237 atoms): 472 to 1,606 s each on 16 vCPUs (AMD EPYC, Intel Xeon).", "r²SCAN relaxation of the stack in our DFT code, 10 runs (237 atoms): 484 to 1,150 s each on 16 vCPUs (AMD EPYC, Intel Xeon)."]}